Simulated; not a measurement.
{"formula": "Rb3K3Bi2", "space_group": "P3m1", "property": "effective masses", "method": {"name": "r²SCAN+rVV10 without spin–orbit coupling or phonons, as the bare bands' conductivity masses, averaged over each edge's carriers at 300 K", "program": "The DFT code and BoltzTraP2 26.3.1"}, "notes": ["A carrier's mass is the harmonic mean over directions.", "The distance to the next band is the least at one k-point, among the states within 0.1 eV of the edge.", "The remaining notes are on the crystal's structure and ground state.", "Without spin–orbit coupling, the gap in r²SCAN+rVV10 of a compound of Pb, Bi or Po can be far wider than the real one, as it is in PbTe and Bi₂Te₃.", "With spin–orbit coupling a gap in r²SCAN+rVV10 is usually too narrow, so it needn't be nearer the real one than the gap without."], "caution": "Some of these results are doubtful; see the notes after them.", "values": {"electron_mass_mₑ": 0.11, "electron_masses_by_direction_mₑ": {"in the ab plane": 0.14, "along c": 0.085}, "electron_density_of_states_mass_mₑ": 0.1, "effective_density_of_conduction_states_at_300_K_per_cm3": 8.4e+17, "conduction_bottom_at": "Γ", "distance_to_the_next_conduction_band_eV": 1.9, "hole_mass_mₑ": 3.4, "hole_masses_by_direction_mₑ": {"in the ab plane": 4.5, "along c": 2.3}, "hole_density_of_states_mass_mₑ": 8.8, "effective_density_of_valence_states_at_300_K_per_cm3": 6.6e+20, "valence_top_at": "H", "distance_to_the_next_valence_band_eV": 0.01}, "structure": {"cell": {"a": 6.342, "c": 10.921}, "sites": [["Rb", "1a", 0, 0, 0], ["Rb", "1a", 0, 0, 0.4849], ["Rb", "1b", "1/3", "2/3", 0.6586], ["K", "1b", "1/3", "2/3", 0.3241], ["K", "1c", "2/3", "1/3", 0.1628], ["K", "1c", "2/3", "1/3", 0.8252], ["Bi", "1b", "1/3", "2/3", -0.0025], ["Bi", "1c", "2/3", "1/3", 0.4911]], "relaxed_in": "r²SCAN+rVV10", "starting_structure": "a calculated one from the Open Quantum Materials Database"}, "ground_state": {"method": "r²SCAN+rVV10", "program": "dft", "energy_above_hull_meV_per_atom": 35, "magnetic_order": "none"}, "notes_on_the_results": {"notes": ["Spin–orbit coupling, which is left out, takes much of HSE06's gap, so the real masses may be far from these, and even several times lighter.", "With spin–orbit coupling HSE06 leaves little or no gap, so the real crystal may be a semimetal without these band edges.", "The remaining notes are on the crystal's structure and ground state.", "Spin–orbit coupling takes the ground state's density of states at the Fermi level from 0.00 to 1.03 per eV per atom."], "on_the_method": {"known_error": "We have no test on bands as narrow as its holes', whose masses depend strongly on the functional, and whose real carriers often hop as small polarons."}}, "run_times": {"this_property": ["r²SCAN+rVV10 single point with band energies (8 atoms, 75 k-points, bands at 28 k-points): 22 s on 4 vCPUs (Intel Xeon).", "r²SCAN+rVV10 single point with band energies, 5 runs (8 atoms, 75 k-points): from 8 s (bands at 51 k-points) to 44 s (bands at 320 k-points) on 16 vCPUs (Intel Xeon), summing to 1.9 min.", "BoltzTraP2, band interpolation and Boltzmann transport (8 atoms, 6 bands, 478 irreducible k-points): 25 s on 4 vCPUs (AMD EPYC).", "Together these used 34 vCPU-minutes."]}}